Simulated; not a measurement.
{"formula": "PbHgBr2", "space_group": "R-3m", "property": "band gap", "method": {"name": "HSE06, without phonons or spin–orbit coupling, but for the values that name the coupling", "program": "dft", "known_error": "In our tests on ten halides of Tl or Pb, HSE06 without spin–orbit coupling missed the measured gap by 0.3 eV on average, either way."}, "notes": ["The change that spin–orbit coupling makes to the gap is from HSE06 made self-consistent with it.", "In our tests on five halides of Tl or Pb, HSE06's gap with the coupling was 0.4 to 1.0 eV narrower than the measured one.", "Coordinates of k are in the reciprocal axes of the conventional cell."], "caution": "The crystal's structure or ground state is in some doubt; see the notes after the results.", "values": {"band_gap_eV": 2.2, "gap_type": "indirect", "valence_top_at": "zone-boundary point k = (0, 0.5, 1)", "conduction_bottom_at": "Γ", "least_direct_gap_eV": 2.63, "least_direct_gap_at": "zone-boundary point k = (0, 0.5, 1)", "band_gap_with_spin_orbit_eV": 1.75, "least_direct_gap_with_spin_orbit_eV": 2.17}, "structure": {"cell": {"a": 4.321, "c": 27.202}, "sites": [["Pb", "3a", 0, 0, 0], ["Hg", "3b", 0, 0, 0.5], ["Br", "6c", 0, 0, 0.27]], "relaxed_in": "r²SCAN+rVV10", "starting_structure": "a calculated one from the Alexandria database"}, "ground_state": {"method": "r²SCAN+rVV10", "program": "dft", "energy_above_hull_meV_per_atom": 132, "band_gap_eV": 1.93, "band_gap_with_spin_orbit_eV": 1.48, "magnetic_order": "none"}, "notes_on_the_results": {"notes": ["The remaining notes are on the crystal's structure and ground state.", "The crystal's strongest bonds, judged by their lengths, formed layers before its relaxation, and now form a three-dimensional network."]}, "run_times": {"this_property": ["HSE06 single point with band energies (4 atoms, 81 k-points, bands at 4 k-points): 20 s on 16 vCPUs (Intel Xeon).", "HSE06 single point (4 atoms, 32 k-points): 8 s on 16 vCPUs (Intel Xeon).", "HSE06+SOC single point (4 atoms, 32 k-points): 37 s on 16 vCPUs (Intel Xeon).", "Together these used 17 vCPU-minutes."]}}